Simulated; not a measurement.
{"material": "amorphous SiO₂/largely crystalline HfO₂ with an oxide layer of 75% Pa and 25% V", "family": "dipole layers between amorphous silica and largely crystalline hafnia", "design": {"dopant": "V", "codopant": "Pa", "share": 75}, "added_cations_1e14_per_cm2": {"Pa": 5.44, "V": 1.81}, "method": "Learned potentials made this structure. NEP89 quenched the two films, and PET-MAD relaxed them, and then, with every mass set to 25 u, melted the middle of the stack at 5000 K, held it at 3200 K for 4.5 ps, cooled it to 1400 K in 9 ps and then to 100 K, and relaxed it. r²SCAN at 500 eV (PAW, Γ point, dipole correction) then relaxed it for up to 12 steps, towards 0.12 eV/Å. Atoms tagged 0 stayed where the potentials put them, and those tagged 2 moved as one body. The undoped stacks' and crystalline oxides' values were calculated beforehand in the DFT code, with the same PAW files. A threshold shift is the vacuum step of a blank, which is the same stack with a layer of HfO₂, less this stack's.", "check_against_measurements": "This method missed its check: for six elements, differences between mean shifts were 0.32 V off, where 0.25 was allowed and predicting no change gives 0.44. That supports a large change's direction, and not its size. The other quantities are unchecked. No measured shift was compared for Pa. No measured shift was compared for V.", "limits": "There is no silicon channel, gate metal or fixed charge, and the layer was put at the interface by hand. The potentials have no explicit long-range electrostatics. PET-MAD's energies favour large dipoles more than r²SCAN's do, so it probably exaggerates differences between layers. The slab's free faces can set its gap. The melt's height is fixed by an assumed volume for each oxide, which the added thickness mostly repeats.", "note": "This is one small glass. Its step scatters from glass to glass by 0.6 to 1.2 V, depending on the layer, so only the mean of many is a prediction. A state's shares are as the DFT code divides it among the atoms, and another division would give other shares.", "zero_of_the_shifts": "The blank only adds HfO₂ to HfO₂, which should shift nothing, yet its vacuum step lies 0.26 ± 0.05 V from that of the stack with no layer, for an unknown cause. So the zero of these shifts is unsure by about that much, and those from the blank were mostly more negative than the measured ones.", "threshold_shift_of_all_cells_V": {"mean": -0.267, "standard_error": 0.06, "cells": 127, "mean_from_the_stack_with_no_layer": -0.001}, "r2SCAN": {"vacuum_step_hafnia_less_silica_eV": -1.239, "slab_gap_eV": 2.544, "highest_filled_state_shares": {"O": 0.92, "Si": 0.01, "Hf": 0.02, "Pa": 0.04, "V": 0.0}, "lowest_empty_state_shares": {"O": 0.1, "Si": 0.0, "Hf": 0.0, "Pa": 0.9, "V": 0.0}, "threshold_shift_V": -0.255, "largest_force_left_eV_per_angstrom": 0.111, "dopants": {"Pa": {"effective_coordination_number": 4.7, "oxygen_bond_angstrom": 2.136, "share_of_its_oxygens_on_Si": 0.37, "share_of_its_oxygens_on_Hf": 0.48}, "V": {"effective_coordination_number": 3.95, "oxygen_bond_angstrom": 1.714, "share_of_its_oxygens_on_Si": 0.0, "share_of_its_oxygens_on_Hf": 0.75}}, "Si_O_Si_bridges": 41, "oxygens_on_one_Si": 14, "O_O_bonds": 0}, "HSE06_on_that_structure": {"vacuum_step_hafnia_less_silica_eV": -1.307, "slab_gap_eV": 4.015}, "structure_from_the_learned_potentials": {"cell_angstrom": [10.5, 10.5, 30.0], "elements": "O Si Si O O Si Si O O Si O O Si O O O O O Si O O O O O O O O O Si O O Si O O O Si Si O O O Si O O O Si O O Si O O Si Si Si O Si O O O O Si O O Si Si Si O Si Si O O O O Hf Hf O Hf Hf O O O Hf Hf O O O O O O O O O O Hf O O O Hf Hf Hf O O O O O O Hf O Hf O O O O O O O O O Hf Hf Hf O O O Hf O O O Hf O O Hf Hf Hf O O Hf O O Hf O O Hf O Hf O O O Pa O O O O O Pa V O Pa O O O O O Pa Pa O O Pa O O O V O", "tags": "1000101111101001001100001010101011101111000010000101110001101010001001101211121122121222121222211212211122211212112222212111111212112122221111221111111111111111111111111111", "positions_angstrom": [[10.481, 0.181, 10.003], [2.773, 7.508, 6.24], [5.548, 6.995, 7.044], [3.584, 1.217, 7.985], [2.931, 2.974, 13.254], [3.217, 6.475, 8.751], [10.362, 4.255, 10.459], [9.684, 4.721, 16.399], [3.857, 10.15, 10.12], [5.858, 3.503, 14.563], [7.693, 2.605, 9.359], [2.497, 7.604, 7.84], [4.902, 4.11, 17.264], [8.548, 8.969, 6.082], [0.393, 4.509, 6.819], [2.633, 5.96, 12.856], [6.854, 7.806, 7.556], [10.115, 5.268, 9.182], [3.863, 1.226, 9.609], [5.456, 6.68, 11.887], [9.142, 8.653, 8.653], [6.147, 5.694, 6.283], [2.276, 0.732, 5.853], [8.913, 0.657, 7.62], [10.339, 2.688, 9.995], [10.33, 0.14, 5.475], [2.789, 1.94, 10.601], [8.212, 4.478, 7.526], [0.01, 8.162, 11.638], [4.796, 1.503, 5.703], [9.355, 4.243, 11.709], [2.027, 4.667, 6.773], [2.895, 6.747, 10.333], [6.725, 9.795, 12.191], [5.222, 2.047, 9.956], [0.05, 9.358, 9.073], [6.197, 3.268, 9.546], [9.041, 8.91, 11.617], [5.537, 1.902, 14.532], [0.182, 7.082, 14.638], [6.69, 4.342, 6.983], [7.545, 0.778, 5.359], [4.416, 7.71, 6.088], [2.776, 3.269, 6.363], [8.04, 10.218, 11.36], [5.593, 3.934, 8.126], [2.401, 5.958, 5.805], [9.656, 5.201, 7.634], [9.346, 6.672, 7.024], [8.866, 1.064, 11.776], [8.824, 0.057, 6.087], [2.481, 1.822, 12.218], [2.64, 5.419, 11.347], [0.723, 8.318, 10.132], [1.202, 10.078, 6.18], [2.55, 5.073, 8.261], [4.798, 6.534, 8.405], [1.389, 4.546, 10.915], [7.862, 6.19, 13.012], [6.364, 1.635, 6.116], [6.449, 4.4, 10.673], [6.475, 1.238, 7.698], [10.278, 1.429, 11.021], [3.366, 1.736, 6.47], [7.773, 1.135, 8.682], [0.888, 9.844, 7.771], [5.42, 5.058, 11.748], [8.456, 7.984, 7.348], [6.737, 3.186, 5.871], [1.034, 6.823, 17.171], [7.595, 10.492, 9.81], [1.851, 8.677, 5.587], [2.681, 4.615, 14.41], [4.508, 2.204, 24.215], [6.706, 2.1, 20.285], [9.722, 0.525, 19.085], [0.951, 3.528, 20.489], [2.757, 1.055, 24.639], [0.677, 1.316, 17.726], [1.907, 4.358, 16.292], [2.755, 10.121, 23.112], [6.26, 10.119, 23.11], [6.165, 3.134, 17.34], [4.508, 3.456, 22.633], [3.447, 8.927, 16.416], [6.26, 8.747, 24.58], [9.758, 8.746, 24.591], [8.019, 8.708, 22.629], [3.429, 7.222, 19.89], [2.756, 6.308, 24.64], [6.322, 9.892, 20.951], [4.508, 0.732, 22.824], [9.755, 4.866, 23.116], [8.007, 5.984, 22.82], [6.259, 1.054, 24.638], [2.671, 9.684, 20.929], [7.847, 8.337, 20.548], [4.507, 7.454, 24.212], [0.764, 8.525, 20.551], [1.0, 8.708, 22.629], [8.01, 3.458, 22.632], [9.628, 7.448, 20.291], [9.788, 2.187, 20.206], [9.849, 9.94, 20.95], [1.007, 0.735, 22.823], [2.754, 4.867, 23.118], [4.506, 5.981, 22.826], [8.097, 3.544, 20.406], [6.316, 4.74, 20.941], [6.259, 3.496, 24.586], [1.234, 10.399, 15.304], [8.01, 0.735, 22.82], [5.076, 5.729, 17.588], [6.091, 7.382, 20.318], [1.007, 3.457, 22.636], [2.754, 8.747, 24.58], [6.258, 6.306, 24.639], [8.01, 2.202, 24.214], [6.258, 4.868, 23.115], [2.548, 0.516, 18.848], [4.509, 8.706, 22.629], [9.545, 1.945, 15.628], [8.179, 4.305, 18.626], [7.461, 9.393, 16.436], [1.177, 8.845, 12.587], [2.683, 4.72, 20.982], [2.064, 1.911, 20.027], [8.009, 7.454, 24.211], [9.774, 4.605, 21.077], [9.753, 3.494, 24.59], [8.18, 3.287, 16.937], [6.451, 0.667, 19.068], [1.004, 7.455, 24.213], [0.818, 4.529, 18.761], [9.754, 6.302, 24.641], [9.758, 10.116, 23.114], [9.758, 1.051, 24.641], [1.005, 5.983, 22.825], [4.527, 8.816, 20.53], [3.145, 6.504, 15.388], [0.968, 9.664, 18.929], [4.907, 7.349, 16.311], [2.758, 3.497, 24.591], [1.007, 2.201, 24.218], [0.866, 1.582, 12.206], [6.504, 8.023, 17.354], [0.739, 4.314, 13.971], [3.229, 8.992, 11.803], [8.261, 1.564, 18.103], [6.143, 0.369, 16.996], [4.0, 4.593, 11.085], [3.738, 8.537, 13.622], [7.349, 3.848, 15.069], [4.527, 5.385, 20.004], [0.692, 5.15, 17.179], [5.734, 9.281, 15.109], [4.409, 0.388, 15.538], [3.23, 0.455, 12.757], [10.374, 6.64, 12.019], [4.496, 10.331, 19.141], [3.348, 1.183, 17.042], [4.56, 4.028, 15.6], [6.656, 7.91, 13.373], [1.711, 8.083, 15.275], [9.481, 9.98, 16.845], [7.986, 9.722, 19.03], [9.548, 5.282, 13.586], [8.12, 8.576, 14.739], [5.513, 4.286, 13.186], [5.884, 6.621, 14.833], [0.016, 0.716, 16.214], [3.984, 3.793, 18.571]]}, "structure_after_r2SCAN": {"cell_angstrom": [10.5, 10.5, 30.0], "elements": "O Si Si O O Si Si O O Si O O Si O O O O O Si O O O O O O O O O Si O O Si O O O Si Si O O O Si O O O Si O O Si O O Si Si Si O Si O O O O Si O O Si Si Si O Si Si O O O O Hf Hf O Hf Hf O O O Hf Hf O O O O O O O O O O Hf O O O Hf Hf Hf O O O O O O Hf O Hf O O O O O O O O O Hf Hf Hf O O O Hf O O O Hf O O Hf Hf Hf O O Hf O O Hf O O Hf O Hf O O O Pa O O O O O Pa V O Pa O O O O O Pa Pa O O Pa O O O V O", "tags": "1000101111101001001100001010101011101111000010000101110001101010001001101211121122121222121222211212211122211212112222212111111212112122221111221111111111111111111111111111", "positions_angstrom": [[10.466, 0.188, 9.988], [2.773, 7.508, 6.24], [5.548, 6.995, 7.044], [3.584, 1.217, 7.985], [2.925, 3.001, 13.205], [3.217, 6.475, 8.751], [10.359, 4.244, 10.431], [9.585, 4.899, 16.094], [3.859, 10.171, 10.098], [5.743, 3.59, 14.392], [7.695, 2.602, 9.364], [2.497, 7.604, 7.84], [4.805, 4.175, 17.111], [8.548, 8.969, 6.082], [0.393, 4.509, 6.819], [2.643, 6.004, 12.77], [6.854, 7.806, 7.556], [10.115, 5.268, 9.182], [3.87, 1.258, 9.594], [5.434, 6.789, 11.767], [9.142, 8.653, 8.653], [6.147, 5.694, 6.283], [2.276, 0.732, 5.853], [8.913, 0.657, 7.62], [10.354, 2.681, 9.962], [10.33, 0.14, 5.475], [2.779, 1.957, 10.573], [8.212, 4.478, 7.526], [-0.008, 8.143, 11.622], [4.796, 1.503, 5.703], [9.346, 4.221, 11.671], [2.027, 4.667, 6.773], [2.838, 6.799, 10.303], [6.724, 9.839, 12.19], [5.226, 2.064, 9.969], [0.05, 9.358, 9.073], [6.205, 3.28, 9.538], [9.044, 8.931, 11.623], [5.479, 1.99, 14.305], [0.178, 7.01, 14.49], [6.69, 4.342, 6.983], [7.545, 0.778, 5.359], [4.416, 7.71, 6.088], [2.776, 3.269, 6.363], [8.04, 10.24, 11.357], [5.593, 3.934, 8.126], [2.401, 5.958, 5.805], [9.656, 5.201, 7.634], [9.346, 6.672, 7.024], [8.868, 1.085, 11.769], [8.824, 0.057, 6.087], [2.476, 1.842, 12.188], [2.614, 5.444, 11.277], [0.75, 8.353, 10.142], [1.202, 10.078, 6.18], [2.55, 5.073, 8.261], [4.798, 6.534, 8.405], [1.39, 4.532, 10.881], [7.844, 6.248, 12.953], [6.364, 1.635, 6.116], [6.453, 4.454, 10.623], [6.475, 1.238, 7.698], [10.272, 1.44, 11.001], [3.366, 1.736, 6.47], [7.773, 1.135, 8.682], [0.888, 9.844, 7.771], [5.388, 5.169, 11.62], [8.456, 7.984, 7.348], [6.737, 3.186, 5.871], [0.918, 7.069, 16.994], [7.599, 10.492, 9.807], [1.851, 8.677, 5.587], [2.61, 4.691, 14.317], [4.349, 2.445, 23.884], [6.652, 2.31, 20.018], [9.594, 0.753, 18.773], [0.811, 3.736, 20.2], [2.598, 1.296, 24.308], [0.572, 1.556, 17.408], [1.815, 4.535, 16.2], [2.596, 10.362, 22.78], [6.102, 10.361, 22.779], [6.063, 3.189, 17.176], [4.349, 3.698, 22.302], [3.337, 9.065, 16.208], [6.101, 8.988, 24.249], [9.599, 8.987, 24.26], [7.86, 8.95, 22.297], [3.353, 7.462, 19.477], [2.597, 6.549, 24.309], [6.175, 10.134, 20.603], [4.349, 0.973, 22.493], [9.596, 5.107, 22.785], [7.848, 6.226, 22.489], [6.1, 1.296, 24.307], [2.518, 9.894, 20.605], [7.668, 8.566, 20.219], [4.348, 7.695, 23.881], [0.592, 8.766, 20.226], [0.841, 8.949, 22.297], [7.851, 3.7, 22.3], [9.454, 7.709, 19.938], [9.662, 2.44, 19.868], [9.678, 10.18, 20.616], [0.848, 0.977, 22.492], [2.595, 5.109, 22.787], [4.347, 6.223, 22.494], [7.969, 3.813, 20.098], [6.172, 4.966, 20.609], [6.1, 3.737, 24.255], [1.101, 10.501, 15.045], [7.851, 0.976, 22.489], [4.973, 5.802, 17.417], [5.916, 7.593, 20.126], [0.848, 3.698, 22.305], [2.594, 8.989, 24.249], [6.099, 6.548, 24.308], [7.851, 2.443, 23.882], [6.099, 5.11, 22.784], [2.41, 0.773, 18.501], [4.35, 8.948, 22.297], [9.459, 2.133, 15.31], [8.054, 4.553, 18.304], [7.356, 9.478, 16.37], [1.175, 8.805, 12.583], [2.516, 4.993, 20.656], [1.929, 2.136, 19.711], [7.85, 7.695, 23.88], [9.635, 4.854, 20.76], [9.594, 3.735, 24.258], [8.083, 3.464, 16.685], [6.296, 0.954, 18.76], [0.845, 7.696, 23.881], [0.586, 4.778, 18.504], [9.596, 6.544, 24.309], [9.599, 10.357, 22.782], [9.598, 1.292, 24.31], [0.846, 6.224, 22.493], [4.374, 9.073, 20.197], [3.042, 6.611, 15.288], [0.837, 9.909, 18.621], [4.802, 7.463, 16.169], [2.598, 3.738, 24.26], [0.848, 2.442, 23.887], [0.869, 1.57, 12.181], [6.344, 8.136, 17.306], [0.719, 4.313, 13.834], [3.204, 8.987, 11.7], [8.145, 1.763, 17.788], [6.019, 0.504, 16.69], [3.988, 4.679, 10.923], [3.72, 8.568, 13.502], [7.232, 3.972, 14.872], [4.377, 5.623, 19.746], [0.549, 5.385, 16.944], [5.677, 9.272, 14.985], [4.333, 0.449, 15.236], [3.222, 0.461, 12.716], [10.334, 6.611, 11.921], [4.352, 10.618, 18.844], [3.261, 1.35, 16.674], [4.468, 4.092, 15.452], [6.673, 7.932, 13.339], [1.606, 8.177, 15.112], [9.376, 10.202, 16.612], [7.821, 9.952, 18.67], [9.505, 5.26, 13.531], [8.091, 8.55, 14.746], [5.38, 4.409, 13.058], [5.786, 6.658, 14.737], [-0.089, 0.9, 15.918], [3.893, 3.894, 18.419]]}, "run_times": ["melt and quench of 2 cells with the learned potential PET-MAD, 64 runs (172 atoms): 1,989 to 6,439 s each on 4 vCPUs (AMD EPYC, Intel Xeon).", "r²SCAN relaxation, 128 runs (172 atoms): 423 to 2,079 s each on 16 vCPUs (AMD EPYC, Intel Xeon).", "HSE06 single point, 4 runs (172 atoms): 623 to 1,666 s each on 16 vCPUs (AMD EPYC, Intel Xeon)."]}